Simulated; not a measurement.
{"material": "amorphous Y₈₃Si₁₇ oxynitride with 43% N", "nominal_atomic_percent": {"N": 24.34, "O": 32.27, "Si": 7.38, "Y": 36.02}, "how_its_cells_were_made": "The learned potential PET-MAD-S 1.6 cooled 6 melts of about 100 atoms (starting temperature 3500 to 4300 K) at 76 to 95 K/ps, with its pressure corrected to DFT's, to 45% of their starting temperature, and then to 300 K in a few ps. VASP, in r²SCAN+rVV10 without spin, then relaxed each glass's atoms and volume at 0 K. Springs kept the hot anions from pairing. So fast a quench leaves more disorder than a real glass has, and the composition may really crystallise or unmix.", "cell": "Number 3 of 6. One cell's values scatter about the glass's.", "atoms_in_the_cell": {"N": 24, "O": 31, "Si": 8, "Y": 34}, "structure": {"method": "A learned potential's quench, last relaxed in r²SCAN+rVV10 by our DFT code.", "cubic_cell_side_angstrom": 11.204, "positions_angstrom": {"N": [[1.53, 10.99, 9.64], [9.68, 4.43, 3.15], [9.62, 7.86, 5.59], [10.35, 2.53, 8.26], [10.15, 10.41, 8.34], [4.88, 4.65, 10.09], [5.6, 8.96, 2.95], [9.8, 1.85, 1.61], [7.05, 5.83, 1.0], [10.62, 2.61, 5.07], [4.45, 9.87, 5.38], [1.93, 8.51, 3.69], [5.05, 0.52, 3.61], [4.56, 4.52, 7.03], [8.87, 11.16, 11.04], [0.25, 8.95, 10.72], [2.3, 0.28, 7.01], [4.6, 1.75, 1.15], [1.04, 8.58, 8.04], [7.4, 3.0, 5.43], [6.65, 6.16, 4.51], [3.96, 1.17, 9.3], [7.25, 0.8, 1.96], [0.8, 5.74, 7.79]], "O": [[7.28, 10.24, 4.63], [11.13, 10.55, 5.31], [3.39, 7.26, 0.84], [5.6, 7.68, 6.81], [9.92, 4.95, 10.7], [8.68, 5.58, 7.68], [0.87, 5.16, 4.44], [3.68, 5.8, 4.32], [7.57, 2.36, 10.97], [3.86, 10.15, 0.47], [6.3, 7.35, 9.73], [9.21, 7.37, 9.77], [7.29, 2.72, 8.05], [7.77, 8.91, 7.52], [10.19, 10.37, 2.66], [5.71, 1.07, 6.73], [9.4, 7.83, 2.18], [3.63, 4.49, 1.73], [0.89, 5.85, 1.12], [2.78, 6.85, 9.35], [2.89, 7.15, 6.73], [3.77, 9.74, 8.63], [6.75, 10.94, 9.08], [3.48, 3.11, 4.79], [0.89, 3.12, 2.89], [6.84, 9.39, 0.38], [1.56, 0.58, 1.58], [2.3, 0.59, 4.03], [1.47, 3.39, 10.82], [6.17, 3.02, 2.94], [8.43, 0.88, 6.74]], "Si": [[8.41, 1.31, 0.77], [0.32, 9.77, 9.13], [2.92, 0.02, 8.57], [5.75, 1.46, 2.41], [11.09, 3.91, 4.03], [7.11, 1.85, 6.6], [1.83, 7.07, 7.99], [5.67, 10.21, 4.17]], "Y": [[5.68, 9.85, 7.42], [4.75, 6.37, 8.36], [8.42, 2.53, 3.49], [8.17, 6.12, 2.91], [5.62, 7.64, 0.8], [8.64, 1.18, 9.08], [0.12, 4.15, 9.23], [7.61, 6.98, 6.3], [10.84, 8.6, 3.84], [10.23, 7.3, 7.72], [5.1, 3.01, 8.57], [9.02, 10.02, 6.17], [2.86, 5.25, 11.06], [2.63, 8.85, 10.5], [10.48, 7.13, 0.35], [8.09, 9.28, 9.73], [2.17, 9.43, 5.94], [2.62, 1.45, 11.02], [5.71, 3.96, 0.84], [0.13, 0.92, 7.02], [2.29, 6.42, 2.77], [4.83, 7.55, 4.75], [3.22, 10.24, 2.65], [3.0, 2.62, 2.79], [3.82, 1.05, 5.55], [9.21, 3.66, 6.69], [0.22, 0.87, 3.55], [10.8, 3.8, 1.18], [5.62, 0.07, 10.94], [7.92, 9.8, 2.25], [10.94, 10.92, 0.61], [5.53, 4.26, 4.9], [7.8, 5.69, 10.03], [2.54, 4.93, 5.96]]}}, "density": {"method": "The volume that VASP's r²SCAN+rVV10 gave after the learned potential's quench.", "known_error": "It was 4% from the measured density (root mean square) in 45 oxide glasses and dense films.", "g_per_cm3": 4.82}, "thermal_conductivity": {"method": "Calculated by the harmonic theory of Allen and Feldman, in r²SCAN+rVV10 without spin, by our plane-wave PAW DFT code. That relaxed the cell's atoms again at its volume, to 0.003 eV/Å, and found its force constants by perturbation theory, at 500 eV and Γ. They were interpolated to 4×4×4 wavevectors, with the long-ranged forces of the Born charges. A mode's diffusivity sums its couplings to the others by the heat flux, and we gave that sum's delta function a Gaussian's standard deviation of 1.1 meV, which is four spacings of the lower half of the modes. The modes have Bose–Einstein statistics, and the structure is frozen at every temperature. Anharmonicity, the long free paths of sound waves, any electrons' heat and a film's interfaces are left out.", "known_error": "It usually reads low, and it failed its check on films. For about 55 bulk oxide glasses at room temperature, it gave a median 0.8 of the measured value, and 0.65 to 1.1 for eight in ten. About a quarter of those were measured as diffusivities, which we multiplied by our own heat capacities. For 19 oxide and nitride films the median was 0.8 too, but that range was 0.5 to 1.6, and it predicted the changes between one laboratory's films no better than assuming none. In–Zn and In–Ga–Zn oxides read 0.45 to 0.75, and no oxide of Hf or Zr could be checked. Other temperatures are nearly unchecked, and the cold values can be much lower still, as Si₃N₄'s was at 100 K.", "at_300_k_w_per_m_k": 0.838, "along_x_y_and_z_at_300_k_w_per_m_k": [0.86, 0.784, 0.871], "by_temperature_w_per_m_k": {"100 K": 0.458, "150 K": 0.615, "200 K": 0.719, "250 K": 0.79, "300 K": 0.838, "400 K": 0.896, "500 K": 0.928, "600 K": 0.947}}, "dielectric_response": {"method": "Perturbation theory in r²SCAN+rVV10 by our DFT code, on a shifted 2×2×2 mesh, with the ions' part from the harmonic modes at Γ. One soft mode can dominate that part in a cell.", "known_error": "These weren't themselves checked against measurements. In 356 oxide cells both constants were a median 2% above those of a method in VASP, whose static constant erred by about 25% against measured oxides. That one was 1.6 to 1.8 times too high for five of nine films with much La or Zr, and only 0.4 to 0.6 of the four highest measured constants, those of Nb₂O₅, SrTa₂O₆, LaLuO₃ and a bismuth borate.", "electronic_dielectric_constant": 4.7, "static_dielectric_constant": 19.4, "mean_born_charges_e": {"N": -2.91, "O": -2.48, "Si": 2.98, "Y": 3.62}}, "run_times": ["r²SCAN+rVV10 relaxation, perturbation theory with a field and Allen–Feldman sums in our DFT code (97 atoms): 483 s on 16 vCPUs (AMD EPYC)."]}